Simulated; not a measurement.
{"formula": "Ag6(PF6)F6", "space_group": "R-3", "property": "a calculation that gave no result", "of": {"calculation": "the phonons' Boltzmann equation", "settings": {"functional": "r2SCAN", "temperature": 300, "grain": 100}}, "method": {"name": "the phonons' Boltzmann equation, for the crystal as relaxed in r²SCAN", "program": "dft"}, "notes": ["The remaining notes are on the crystal's structure and ground state.", "Without a U, r²SCAN can turn an insulating oxide or halide with moments into a metal.", "r²SCAN can give a metal moments that are too large, or that the real one lacks, and can choose the wrong order."], "caution": "The crystal's structure or ground state is in some doubt; see the notes after the results.", "structure": {"cell": {"a": 10.162, "c": 9.774}, "sites": [["Ag", "18f", 0.0343, 0.2412, 0.6434], ["P", "3a", 0, 0, 0], ["F", "18f", 0.0174, 0.2319, 0.3926], ["F", "18f", 0.0571, 0.1492, 0.9045]], "relaxed_in": "r²SCAN", "starting_structure": "a calculated one from the Open Quantum Materials Database"}, "ground_state": {"method": "r²SCAN", "program": "dft", "energy_above_hull_meV_per_atom": 36, "magnetic_order": "ferromagnetic", "kind_of_order_is_decided_in_this_method": false}, "notes_on_the_results": {"notes": ["The conductivity isn't settled, since in 17 of the 37 pairs of displaced supercells the electrons settled with other magnetic moments than the crystal's at rest. The supercells have other k-points and another smearing than the ground state, which can change a metal's moments too.", "The remaining notes are on the crystal's structure and ground state.", "The magnetic order is undecided, since a rougher run with opposed spins, which are slight within the atomic spheres, ended near or below parallel spins and wasn't followed up.", "The ground state's Fermi level lies about 0.2 eV below a gap of about 1.5 eV, with 1 hole between them for every 19 atoms."]}, "run_times": {"this_calculation": ["Drawing of randomly displaced supercells: 2 s on 4 vCPUs (AMD EPYC).", "r²SCAN single point, 78 runs (spin-polarised): from 33 s (57 atoms, 18 k-points) to 5.9 min (95 atoms, 24 k-points) on 16 vCPUs, summing to 2.5 h.", "Together these used 40 vCPU-hours."]}}